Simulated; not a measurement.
{"formula": "Zn2ScO2(PO4)", "space_group": "C2/c", "property": "elastic stiffness", "method": {"name": "r²SCAN, from the stresses under small strains with the atoms relaxed, at 0 K", "program": "dft", "known_error": "In our tests of r²SCAN on semiconductors and insulators without moments, the bulk modulus was typically 6% from the measured one (167 crystals), and the shear modulus 4%, mostly too high (57)."}, "notes": ["The remaining notes are on the crystal's structure and ground state.", "The gap in r²SCAN is typically 20 to 30% too narrow, by our tests."], "caution": "Some of these results are doubtful; see the notes after them.", "values": {"bulk_modulus_GPa": null, "shear_modulus_GPa": null, "young_modulus_GPa": null, "poisson_ratio": null, "elastically_stable": null, "elastic_constants_GPa": null, "density_g_per_cm3": 4.36}, "structure": {"cell": {"a": 12.086, "b": 6.051, "c": 6.545, "beta": 105.5}, "sites": [["Zn", "8f", 0.2383, 0.0975, 0.1521], ["Sc", "4e", 0, 0.8465, 0.25], ["P", "4e", 0, 0.3499, 0.25], ["O", "8f", 0.0123, 0.1895, 0.0756], ["O", "8f", 0.1008, 0.507, 0.323], ["O", "8f", 0.183, 0.0966, 0.8336]], "relaxed_in": "r²SCAN", "starting_structure": "a calculated one from the Alexandria database"}, "ground_state": {"method": "r²SCAN", "program": "dft", "energy_above_hull_meV_per_atom": 71, "magnetic_order": "none"}, "notes_on_the_results": {"notes": ["A strain of about 1% moves atoms by up to 0.82 Å, and that cell ends about 10 meV per atom below the relaxed crystal. So the crystal is unstable, or only a small barrier keeps it from a lower structure, and there are no reliable elastic constants. Atoms of the site O2, counting that element's sites in the structure's order, move furthest, one of them roughly along [121], under the strain ε₂ = +1%, ε₄ = −1.5% (x along a and y in the plane of a and b).", "A linear fit to the stresses all the same gives, in GPa, C₁₁ = 157, C₁₂ = 188, C₁₃ = 93.7, C₂₂ = 8.9, C₂₃ = 157, C₃₃ = 233, C₄₄ = 53.9, C₅₅ = 55.5, C₆₆ = 55.3, C₁₅ = −14.7, C₂₅ = −7.7, C₃₅ = −34.8, C₄₆ = −16.2 (atoms relaxed under strains of about 1%, x along a and y in the plane of a and b). By those the crystal would be mechanically unstable, but such a fit can't show that it is. These numbers may be far off, and don't count as results.", "That fit includes the lower structure's stress, so its numbers aren't this crystal's.", "The remaining notes are on the crystal's structure and ground state.", "The crystal's relaxation moved far from the starting structure."]}, "run_times": {"this_property": ["r²SCAN relaxation in a fixed cell for the elastic constants, 8 runs (20 atoms, 96 k-points): from 12 s (7 steps) to 48 s (12 steps) on 16 vCPUs (AMD EPYC), summing to 3.2 min."]}}